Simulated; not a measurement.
{"property": "binding of a point defect to a dislocation", "host": "GaN", "host_structure": "wurtzite", "dislocation": "threading mixed (a+c) dislocation", "burgers_vector": "1/3⟨11-23⟩, 6.08 Å long", "line": "[0001]", "glide_plane": "{1-100}", "form": "a bonding from a further search, split or spread over 8 Å", "defect": "interstitial Be", "series": ["Interstitials at the threading mixed (a+c) dislocation in GaN, by defect", "Interstitial Be at the dislocations of GaN, by dislocation"], "definition": "The defect's energy in the perfect crystal less that at its best place found at the core, each over the same cell without it, so that a positive value means attraction. The defect is defined by the atoms added and removed, and may take any shape. The main value has the Fermi level at the middle of each method's own gap, and on each side the charge that HSE06 makes stable there, among those found. The cores' own bands keep their filling.", "cell": "A periodic cell of 672 atoms, 10.4 Å long along the line, has two straight dislocations of opposite sign. Each lies 17 Å from the nearest other, and the cell was strained to cancel its mean stress, except along the line. One dislocation takes the defect.", "method": "Plane-wave PAW DFT in our DFT code, at 0 K, with no vibrations or spin–orbit coupling. Every run has a cutoff of 330 eV (the middle of its fade, and below the program's default for many elements) and Gaussian smearing of 0.01 eV. r²SCAN relaxed the structures, at its own lattice. The values in HSE06 and a dielectric-dependent r²SCAN hybrid (18.4% exact exchange, which is 1/ε∞ in r²SCAN) are single points on those. Each supercell's energy follows our DFT code's search for lower electronic states, magnetic ones included. The reference is a perfect supercell of 672 atoms with the same length along the line. Forces are under 0.02 eV/Å, at the k-point (¼, ¼, ¼). Charged cells have Kumagai and Oba's correction, with r²SCAN's static permittivity (a mean of 9.9), and the two cells are aligned by the potential at the atoms farthest from the cores. A charge counts only where our own test finds its carriers bound to the defect, and not spread through the cell or along a core. A carrier that only a hybrid's own relaxation would trap is missed.", "search": "At the core the learned potential PET-MAD made 96 relaxations, from unlike hollows and other places and from random leaps. At each charge of the main search another learned potential relaxed 76 starts. In 184 more in all, the interstitial had changed places with a near atom. DFT relaxed 29 structures: the lowest of those, and at other charges its own lowest and some with a bond opened. The perfect crystal was searched likewise, with 6 in DFT.", "known_errors": "This kind of calculation missed its small check against measurements. In Si, r²SCAN binds neutral O 44% and neutral B 90% more strongly than measured, and neutral Au 53% more weakly, though measurements average over sites. A weaker check of sites, mostly against images of nitride alloys, passed with 9 of 10: in eight cases in GaN, AlN and diamond (four from one experiment) r²SCAN puts the solute on the observed side of the core, as its size alone would, and in GaN it picks the dislocation that gathers more Al, but not the one that gathers more Mg. Binding energies in other hosts, and the charge levels, are unchecked. In 15 repeats, a cell with 1.8 times the atoms changed r²SCAN's binding by 0.025 eV (3%) on average, and by up to 0.08 eV (20%) for a charged dopant in GaAs. In 5, a longer line changed it by 0.016 eV (1%) on average. In 29 random cases, two searches from different seeds, one twice as wide and neither with exchanges of atoms, gave main values within 0.05 eV in 25. For a vacancy and an interstitial in SiC they differed by 0.6 and 0.7 eV (19 and 66%). In 6 cases the energy at some charge differed by over 0.1 eV, so the other charges and the levels are less sure. On 67 bindings in 14 semiconductors, r²SCAN in VASP differed by 0.024 eV (2%) on average, and at most by 0.18 eV (43%), for Cu in InP. That leaves out five in which VASP ended in another spin state, and those in which it gave no value. In 58 tests of r²SCAN, PBEsol and RPBE on small cells, these settings gave forces within 0.5% of those at 600 eV with the default cores.", "charge": {"in_the_perfect_crystal": 2}, "binding_energy_eV": {"r²SCAN": 3.57, "HSE06": 3.64, "dielectric-dependent r²SCAN hybrid": 3.9}, "by_charge": {"+2": {"r²SCAN at the core": "3 N at 1.62–1.71 Å, 0.0 μB", "r²SCAN in the perfect crystal": "3 N at 1.67–1.68 Å, 0.0 μB", "binding_eV": {"r²SCAN": 3.57, "HSE06": 3.64}}, "+1": {"r²SCAN at the core": "3 N at 1.65–1.70 Å, 1.0 μB", "r²SCAN in the perfect crystal": "leaves electrons in a band"}, "0": {"r²SCAN at the core": "3 N at 1.66–1.72 Å, 0.0 μB", "r²SCAN in the perfect crystal": "leaves electrons in a band"}, "−1": {"r²SCAN at the core": "3 N at 1.61–1.79 Å, 1.0 μB, but not stable while the clean core is neutral, so the core itself may hold these carriers", "r²SCAN in the perfect crystal": "not calculated"}, "−2": {"r²SCAN at the core": "3 N at 1.61–1.81 Å, 0.0 μB, but not stable while the clean core is neutral, so the core itself may hold these carriers", "r²SCAN in the perfect crystal": "not calculated"}}, "charge_levels": {"about": "Transitions between the charges that count, in eV above the perfect crystal's valence edge, so with no shallow, hydrogen-like ones. HSE06 has only the charges that r²SCAN makes stable in or near its gap, at the core or in the crystal. The core's are given only within the window in which the clean core stays neutral, as judged by the clean array's bands and by opening or forming a bond to trap two carriers, with like trials of one.", "r²SCAN": {"crystal's_gap": 2.37, "in_the_perfect_crystal": "none found", "at_the_core": {"+2/0": 1.04}}, "HSE06": {"crystal's_gap": 3.21, "in_the_perfect_crystal": "none found", "at_the_core": {"+2/0": 1.62}}}, "by_place": {"about": "r²SCAN's binding at each unlike place that it relaxed, with the charge +2 there and in the perfect crystal.", "columns": ["x from the core's middle (Å)", "y", "the clean site's volume (% over the crystal's)", "nearest atoms", "binding (eV)"], "rows": [[-0.3, -2.7, 11.0, "3 N at 1.62–1.71 Å", 3.57], [-2.1, -2.6, 5.5, "3 N at 1.61–1.70 Å", 3.25], [-0.3, -2.8, 11.0, "3 N at 1.61–1.73 Å", 3.13], [2.9, -2.8, 4.9, "3 N at 1.65–1.68 Å", 3.11], [-0.5, -3.9, 10.9, "3 N at 1.59–1.74 Å", 2.85], [0.5, 2.8, -1.4, "3 N at 1.57–1.73 Å", 2.36]]}, "structures_in_r²SCAN": {"about": "Of the main states. Atoms are given in Å from the guest, with z along the line, and at the core y normal to {1-100}. The crystal's nearest neighbours are 1.95 Å apart. An interstitial's clean site is the six nearest atoms of the clean cell. A Löwdin charge depends on its basis, and suits only a comparison of the two places.", "clean_core": {"period_ang": 5.18, "in_5.18_ang_of_line": {"rings_of_3_4_5_or_7_atoms": {"4": 2}, "atoms_without_their_four_usual_neighbours": {"Ga bonded to 3 N": 2, "N bonded to 3 Ga": 2}}, "shortest_and_longest_bonds_ang": {"Ga–N": [1.84, 2.31]}, "least_and_greatest_bond_angle_deg": [81, 143]}, "at_the_core": {"ang_from_the_core's_middle": 2.7, "side": "away from the extra half-plane (stretched)", "clean_site's_Voronoi_volume_percent_over_the_crystal's": 11.0, "electron's_potential_energy_at_the_clean_site_over_the_far_atoms'_eV": -0.12, "nearest_atoms": "3 N at 1.62–1.71 Å", "host_atoms_that_moved_over_0.3_bonds": 4, "Lowdin_charge_e": 1.57, "moment_added_to_the_cell_muB": 0.0, "charge_correction_eV": 0.18, "atoms": ["Be 0.00 0.00 0.00", "N -1.51 -0.34 0.47", "N 0.99 -1.16 -0.68", "N -0.03 1.71 -0.02", "Ga -1.92 -0.06 -1.38", "Ga -1.69 1.53 1.02", "Ga 2.72 -0.37 0.16", "Ga 1.50 2.53 0.68", "Ga -0.26 2.51 -1.79", "Ga 1.08 -1.38 -2.60", "Ga 1.24 -1.52 2.53", "Ga 0.72 -3.12 -0.30", "N -1.83 1.60 -2.28", "N 2.97 1.51 -0.15", "N 2.66 -0.37 2.11", "Ga -2.83 -1.35 1.44"]}, "in_the_perfect_crystal": {"nearest_atoms": "3 N at 1.67–1.68 Å", "host_atoms_that_moved_over_0.3_bonds": 0, "Lowdin_charge_e": 1.62, "moment_added_to_the_cell_muB": 0.0, "charge_correction_eV": 0.22, "atoms": ["Be 0.00 0.00 0.00", "N 1.44 0.83 0.22", "N 0.00 -1.66 0.22", "N -1.44 0.83 0.22", "Ga 1.76 -1.02 1.00", "Ga 0.00 2.04 1.00", "Ga -1.76 -1.02 0.99", "Ga 1.62 0.93 -1.81", "Ga 0.00 -1.87 -1.81", "Ga -1.62 0.93 -1.81", "N 1.60 -0.92 -2.37", "N 0.00 1.85 -2.37", "N -1.60 -0.92 -2.37", "N 1.61 -0.93 2.88", "N 0.00 1.86 2.88", "N -1.61 -0.93 2.88"]}}, "run_times": ["r²SCAN relaxation of the host alone in the dipole's cell, with a search for lower electronic states, in our DFT code (672 atoms): 1,044 s on 32 vCPUs (AMD EPYC).", "a search of a defect's sites and shapes, with the learned potential PET-MAD, 2 runs (672 atoms): 296 to 503 s each on 16 vCPUs (Intel Xeon).", "r²SCAN relaxation of the defect in the dipole's cell, with a search for lower electronic states, in our DFT code, 29 runs (673 atoms): 41 to 137 s each on one H100.", "relaxations with a learned potential, and not DFT, 12 runs (673 atoms): 9 to 34 s each on one shared H100.", "r²SCAN relaxation of the host after the guest has left, in the dipole's cell, with a search for lower electronic states, in our DFT code, 10 runs (672 atoms): 44 to 69 s each on one H100.", "HSE06 single point of the defect in the dipole's cell, with a search for lower electronic states, in our DFT code, 3 runs (673 atoms): 85 to 86 s each on one H100.", "HSE06 single point of the host alone in the dipole's cell, with a search for lower electronic states, in our DFT code (672 atoms): 86 s on one H100.", "r²SCAN relaxation of carriers that the clean core traps, in the dipole's cell, with a search for lower electronic states, in our DFT code, 10 runs (672 atoms): 954 to 6,471 s each on 32 vCPUs (AMD EPYC, Intel Xeon).", "r²SCAN relaxation of the host after the guest has left, in the dipole's cell, with a search for lower electronic states, in our DFT code (672 atoms): 1,127 s on 32 vCPUs (AMD EPYC).", "HSE06 single point of carriers that the clean core traps, in the dipole's cell, with a search for lower electronic states, in our DFT code, which lacked memory, which ended unfinished: 1,293 s on 60 vCPUs (Intel Xeon).", "HSE06 single point of carriers that the clean core traps, in the dipole's cell, with a search for lower electronic states, in our DFT code (672 atoms): 4,823 s on 32 vCPUs (Intel Xeon).", "dielectric-dependent r²SCAN hybrid single point of the defect in the dipole's cell, with a search for lower electronic states, in our DFT code (673 atoms): 109 s on one H100.", "dielectric-dependent r²SCAN hybrid single point of the host alone in the dipole's cell, with a search for lower electronic states, in our DFT code (672 atoms): 103 s on one H200.", "r²SCAN relaxation of the host alone in the perfect supercell, with a search for lower electronic states, in our DFT code (672 atoms): 531 s on 32 vCPUs (AMD EPYC).", "r²SCAN relaxation of the defect in the perfect supercell, with a search for lower electronic states, in our DFT code, 6 runs (673 atoms): 38 to 109 s each on one H100.", "HSE06 single point of the defect in the perfect supercell, with a search for lower electronic states, in our DFT code (673 atoms): 83 s on one H100.", "HSE06 single point of the host alone in the perfect supercell, with a search for lower electronic states, in our DFT code (672 atoms): 81 s on one H100.", "dielectric-dependent r²SCAN hybrid single point of the defect in the perfect supercell, with a search for lower electronic states, in our DFT code (673 atoms): 107 s on one H100.", "dielectric-dependent r²SCAN hybrid single point of the host alone in the perfect supercell, with a search for lower electronic states, in our DFT code (672 atoms): 99 s on one H200."]}